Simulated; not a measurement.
{"material": "amorphous SiO₂/largely crystalline HfO₂ with an oxide layer of 50% Ge and 50% Ra", "family": "dipole layers between amorphous silica and largely crystalline hafnia", "design": {"dopant": "Ra", "codopant": "Ge", "share": 50}, "added_cations_1e14_per_cm2": {"Ge": 3.63, "Ra": 3.63}, "method": "Learned potentials made this structure. NEP89 quenched the two films, and PET-MAD relaxed them, and then, with every mass set to 25 u, melted the middle of the stack at 5000 K, held it at 3200 K for 4.5 ps, cooled it to 1400 K in 9 ps and then to 100 K, and relaxed it. r²SCAN at 500 eV (PAW, Γ point, dipole correction) then relaxed it for up to 12 steps, towards 0.12 eV/Å. Atoms tagged 0 stayed where the potentials put them, and those tagged 2 moved as one body. The undoped stacks' and crystalline oxides' values were calculated beforehand in the DFT code, with the same PAW files. A threshold shift is the vacuum step of a blank, which is the same stack with a layer of HfO₂, less this stack's.", "check_against_measurements": "This method missed its check: for six elements, differences between mean shifts were 0.32 V off, where 0.25 was allowed and predicting no change gives 0.44. That supports a large change's direction, and not its size. The other quantities are unchecked. No measured shift was compared for Ge. No measured shift was compared for Ra.", "limits": "There is no silicon channel, gate metal or fixed charge, and the layer was put at the interface by hand. The potentials have no explicit long-range electrostatics. PET-MAD's energies favour large dipoles more than r²SCAN's do, so it probably exaggerates differences between layers. The slab's free faces can set its gap. The melt's height is fixed by an assumed volume for each oxide, which the added thickness mostly repeats.", "note": "This is one small glass. Its step scatters from glass to glass by 0.6 to 1.2 V, depending on the layer, so only the mean of many is a prediction. A state's shares are as the DFT code divides it among the atoms, and another division would give other shares.", "zero_of_the_shifts": "The blank only adds HfO₂ to HfO₂, which should shift nothing, yet its vacuum step lies 0.26 ± 0.05 V from that of the stack with no layer, for an unknown cause. So the zero of these shifts is unsure by about that much, and those from the blank were mostly more negative than the measured ones.", "threshold_shift_of_all_cells_V": {"mean": -0.895, "standard_error": 0.082, "cells": 118, "mean_from_the_stack_with_no_layer": -0.644}, "r2SCAN": {"vacuum_step_hafnia_less_silica_eV": -0.198, "slab_gap_eV": 3.397, "highest_filled_state_shares": {"Si": 0.0, "O": 0.95, "Hf": 0.05, "Ge": 0.0, "Ra": 0.0}, "lowest_empty_state_shares": {"Si": 0.0, "O": 0.81, "Hf": 0.16, "Ge": 0.02, "Ra": 0.02}, "threshold_shift_V": -1.282, "largest_force_left_eV_per_angstrom": 1.266, "dopants": {"Ge": {"effective_coordination_number": 3.63, "oxygen_bond_angstrom": 1.813, "share_of_its_oxygens_on_Si": 0.38, "share_of_its_oxygens_on_Hf": 0.38}, "Ra": {"effective_coordination_number": 5.92, "oxygen_bond_angstrom": 2.779, "share_of_its_oxygens_on_Si": 0.17, "share_of_its_oxygens_on_Hf": 0.79}}, "Si_O_Si_bridges": 43, "oxygens_on_one_Si": 10, "O_O_bonds": 1}, "structure_from_the_learned_potentials": {"cell_angstrom": [10.5, 10.5, 30.0], "elements": "Si O Si O O O O O O Si O O Si O O O Si O O O Si O O O Si O O O O O Si O Si Si Si Si Si Si O O O O O Si Si O O O Si O O Si O Si Si O O Si O Si O O O O Si O O O O O Si O O Hf O O O O O O O O Hf Hf O Hf O O Hf O O O O O O O O O Hf Hf Hf Hf Hf Hf Hf O Hf O O O O O Hf Hf Hf Hf O O O Hf O O O Hf O O O Hf O O O O O Hf Hf O O O O Hf O Hf O O O O O O O Ge Ge Ra O O O Ge Ge O Ra O Ra Ra O O", "tags": "00101001100001000111111100000101000011100011011011010110011001000110111021122122111211212121211222121211122111121121221122221122221212211212122111111111111111111111", "positions_angstrom": [[4.132, 8.754, 6.091], [2.688, 8.373, 5.389], [1.177, 7.678, 11.687], [7.721, 10.191, 6.452], [5.671, 4.737, 14.083], [3.812, 10.216, 6.699], [1.936, 1.716, 6.209], [3.939, 3.195, 10.218], [4.829, 8.346, 12.269], [5.612, 3.394, 6.803], [0.353, 2.418, 8.299], [10.269, 0.332, 6.805], [8.254, 7.881, 8.626], [9.52, 2.889, 10.43], [8.756, 3.938, 8.061], [3.432, 5.638, 8.509], [9.342, 2.672, 8.892], [1.815, 1.399, 10.879], [2.515, 7.209, 12.51], [6.37, 4.827, 10.426], [2.978, 0.261, 14.805], [3.766, 7.942, 16.978], [10.224, 0.538, 12.36], [4.346, 5.572, 11.922], [0.407, 1.832, 6.761], [3.043, 1.366, 8.479], [9.001, 9.326, 8.609], [4.945, 4.82, 6.379], [0.233, 7.231, 5.71], [1.348, 9.296, 11.432], [9.237, 6.753, 6.149], [3.705, 7.495, 10.129], [8.638, 3.799, 6.434], [2.546, 6.866, 9.134], [3.883, 5.871, 6.954], [1.753, 7.31, 6.236], [3.923, 7.146, 11.701], [4.562, 4.339, 12.946], [4.238, 0.75, 10.938], [9.83, 2.774, 5.934], [2.514, 5.866, 6.059], [5.71, 3.415, 8.407], [4.32, 9.927, 14.392], [1.315, 0.315, 12.015], [7.04, 8.724, 6.233], [6.337, 2.168, 10.57], [2.149, 0.512, 13.401], [8.46, 1.379, 8.415], [5.574, 3.481, 9.962], [10.471, 7.31, 12.687], [4.424, 7.41, 6.979], [7.421, 5.954, 11.029], [5.634, 8.903, 5.429], [5.434, 9.381, 13.348], [9.088, 3.618, 11.779], [9.16, 6.843, 7.772], [8.917, 5.226, 5.721], [3.213, 1.695, 10.071], [7.854, 7.155, 10.014], [3.354, 1.25, 6.91], [6.888, 8.104, 7.754], [6.861, 6.548, 12.379], [7.098, 3.296, 6.137], [4.581, 2.198, 6.399], [8.854, 0.055, 7.565], [10.282, 3.276, 12.892], [5.016, 2.756, 12.647], [1.863, 7.658, 7.856], [6.486, 8.54, 14.237], [6.084, 0.231, 12.644], [5.477, 1.449, 11.753], [8.114, 7.74, 5.486], [9.188, 1.614, 24.557], [8.758, 1.744, 19.22], [1.691, 5.114, 20.986], [6.379, 1.611, 24.607], [9.189, 5.116, 24.554], [2.491, 8.658, 20.884], [1.449, 3.363, 22.795], [3.944, 8.612, 24.558], [0.105, 8.392, 20.631], [3.567, 6.738, 19.38], [5.753, 7.049, 20.785], [10.483, 10.361, 24.183], [6.206, 6.925, 18.861], [6.393, 3.618, 20.326], [3.939, 1.619, 24.553], [7.702, 3.384, 18.799], [7.816, 1.613, 23.084], [7.624, 1.756, 20.968], [3.98, 6.862, 22.598], [7.566, 10.453, 19.237], [9.194, 8.614, 24.557], [8.779, 6.695, 14.803], [5.445, 5.154, 21.122], [3.936, 5.116, 24.558], [6.378, 5.112, 24.608], [3.974, 3.37, 22.598], [4.578, 3.35, 15.461], [5.233, 6.863, 24.184], [1.273, 10.323, 20.529], [2.567, 5.114, 23.082], [10.163, 4.438, 20.834], [1.465, 6.962, 20.06], [8.943, 8.933, 19.656], [6.699, 3.363, 22.794], [10.486, 6.863, 24.179], [10.338, 5.89, 19.451], [2.444, 10.499, 18.954], [10.358, 2.953, 19.651], [8.125, 4.9, 20.973], [9.225, 3.362, 22.6], [4.759, 5.984, 17.777], [6.858, 6.534, 14.39], [7.816, 5.113, 23.083], [5.962, 0.168, 20.392], [9.228, 10.361, 22.6], [1.129, 5.114, 24.605], [9.126, 3.838, 15.762], [3.657, 8.932, 19.005], [1.128, 1.612, 24.611], [6.385, 8.614, 24.609], [6.702, 10.362, 22.792], [5.228, 3.363, 24.181], [8.719, 8.259, 17.889], [5.245, 4.289, 18.663], [6.704, 6.864, 22.797], [5.236, 10.361, 24.182], [1.452, 10.363, 22.795], [3.978, 10.36, 22.601], [7.496, 8.38, 20.973], [9.228, 6.864, 22.597], [1.509, 8.056, 18.235], [2.571, 8.614, 23.084], [2.565, 1.614, 23.084], [5.15, 1.962, 20.306], [6.407, 2.587, 15.859], [1.455, 6.865, 22.79], [5.087, 10.257, 18.543], [10.479, 3.362, 24.184], [2.096, 1.527, 21.091], [7.82, 8.613, 23.085], [1.135, 8.612, 24.607], [4.946, 8.897, 20.628], [6.122, 6.282, 16.228], [3.457, 1.666, 15.479], [8.557, 1.336, 17.25], [10.084, 0.182, 19.543], [3.621, 4.578, 16.61], [2.046, 8.253, 16.57], [8.162, 2.44, 15.98], [0.95, 4.82, 14.737], [2.08, 9.876, 15.825], [3.291, 4.037, 13.888], [1.279, 6.855, 10.234], [9.949, 8.135, 14.371], [9.336, 1.707, 13.27], [8.006, 2.61, 12.498], [2.949, 2.924, 19.224], [8.743, 1.168, 14.765], [6.866, 9.714, 16.734], [8.46, 5.7, 17.663], [0.999, 7.33, 15.497], [8.773, 5.134, 11.466]]}, "structure_after_r2SCAN": {"cell_angstrom": [10.5, 10.5, 30.0], "elements": "Si O Si O O O O O O Si O O Si O O O Si O O O Si O O O Si O O O O O Si O Si Si Si Si Si Si O O O O O Si Si O O O Si O O Si O Si Si O O Si O Si O O O O Si O O O O O Si O O Hf O O O O O O O O Hf Hf O Hf O O Hf O O O O O O O O O Hf Hf Hf Hf Hf Hf Hf O Hf O O O O O Hf Hf Hf Hf O O O Hf O O O Hf O O O Hf O O O O O Hf Hf O O O O Hf O Hf O O O O O O O Ge Ge Ra O O O Ge Ge O Ra O Ra Ra O O", "tags": "00101001100001000111111100000101000011100011011011010110011001000110111021122122111211212121211222121211122111121121221122221122221212211212122111111111111111111111", "positions_angstrom": [[4.132, 8.754, 6.091], [2.688, 8.373, 5.389], [1.238, 7.844, 11.67], [7.721, 10.191, 6.452], [5.811, 4.894, 14.188], [3.812, 10.216, 6.699], [1.936, 1.716, 6.209], [3.898, 3.318, 10.172], [4.902, 8.492, 12.188], [5.612, 3.394, 6.803], [0.353, 2.418, 8.299], [10.269, 0.332, 6.805], [8.254, 7.881, 8.626], [9.493, 2.926, 10.42], [8.756, 3.938, 8.061], [3.432, 5.638, 8.509], [9.342, 2.672, 8.892], [1.812, 1.538, 10.858], [2.571, 7.38, 12.498], [6.302, 5.001, 10.369], [3.013, 0.463, 14.761], [3.819, 8.191, 16.996], [10.21, 0.587, 12.289], [4.4, 5.725, 12.01], [0.407, 1.832, 6.761], [3.043, 1.366, 8.479], [9.001, 9.326, 8.609], [4.945, 4.82, 6.379], [0.233, 7.231, 5.71], [1.438, 9.444, 11.376], [9.237, 6.753, 6.149], [3.732, 7.523, 10.092], [8.638, 3.799, 6.434], [2.546, 6.866, 9.134], [3.883, 5.871, 6.954], [1.753, 7.31, 6.236], [3.972, 7.28, 11.682], [4.634, 4.547, 13.089], [4.246, 0.926, 10.98], [9.83, 2.774, 5.934], [2.514, 5.866, 6.059], [5.71, 3.415, 8.407], [4.258, 10.026, 14.286], [1.324, 0.452, 11.99], [7.04, 8.724, 6.233], [6.324, 2.371, 10.636], [2.092, 0.713, 13.41], [8.46, 1.379, 8.415], [5.53, 3.624, 9.95], [10.53, 7.525, 12.684], [4.424, 7.41, 6.979], [7.404, 6.027, 11.052], [5.634, 8.903, 5.429], [5.445, 9.532, 13.304], [9.068, 3.638, 11.774], [9.16, 6.843, 7.772], [8.917, 5.226, 5.721], [3.214, 1.802, 10.056], [7.876, 7.206, 10.034], [3.354, 1.25, 6.91], [6.888, 8.104, 7.754], [6.913, 6.636, 12.424], [7.098, 3.296, 6.137], [4.581, 2.198, 6.399], [8.854, 0.055, 7.565], [10.307, 3.308, 12.83], [4.977, 2.958, 12.707], [1.863, 7.658, 7.856], [6.5, 8.721, 14.221], [6.084, 0.413, 12.665], [5.465, 1.652, 11.812], [8.114, 7.74, 5.486], [9.346, 2.053, 24.65], [8.88, 2.206, 19.23], [1.777, 5.554, 21.06], [6.537, 2.051, 24.7], [9.347, 5.555, 24.648], [2.604, 9.11, 20.974], [1.607, 3.802, 22.888], [4.102, 9.052, 24.651], [0.191, 8.883, 20.718], [3.601, 7.22, 19.41], [5.92, 7.579, 20.865], [10.641, 10.8, 24.277], [6.287, 7.295, 18.946], [6.572, 3.871, 20.563], [4.097, 2.058, 24.646], [7.526, 3.701, 18.878], [7.975, 2.052, 23.177], [7.771, 2.181, 21.063], [4.138, 7.301, 22.691], [7.683, 10.934, 19.217], [9.353, 9.054, 24.65], [8.885, 7.016, 14.827], [5.238, 5.542, 20.794], [4.094, 5.555, 24.652], [6.536, 5.551, 24.701], [4.132, 3.809, 22.691], [4.739, 3.496, 15.556], [5.391, 7.302, 24.277], [1.334, 10.768, 20.684], [2.726, 5.553, 23.175], [10.272, 4.927, 20.939], [1.55, 7.419, 20.192], [9.065, 9.417, 19.695], [6.857, 3.802, 22.887], [10.644, 7.302, 24.272], [10.348, 6.436, 19.664], [2.498, 10.951, 19.087], [10.356, 3.556, 19.62], [8.111, 5.329, 21.08], [9.383, 3.801, 22.693], [4.823, 6.528, 17.822], [6.968, 6.763, 14.445], [7.974, 5.552, 23.176], [6.095, 0.549, 20.406], [9.386, 10.801, 22.693], [1.288, 5.553, 24.698], [8.928, 4.274, 15.519], [3.672, 9.389, 19.077], [1.287, 2.051, 24.704], [6.544, 9.054, 24.702], [6.861, 10.801, 22.885], [5.387, 3.802, 24.275], [8.816, 8.665, 17.984], [5.13, 4.971, 19.369], [6.862, 7.304, 22.89], [5.394, 10.8, 24.275], [1.61, 10.803, 22.888], [4.137, 10.799, 22.694], [7.587, 8.858, 21.02], [9.387, 7.304, 22.69], [1.599, 8.507, 18.305], [2.73, 9.053, 23.177], [2.723, 2.053, 23.178], [5.254, 2.318, 20.401], [6.479, 2.564, 15.878], [1.613, 7.304, 22.883], [5.178, 10.61, 18.601], [10.637, 3.801, 24.277], [2.092, 2.002, 21.204], [7.979, 9.052, 23.178], [1.294, 9.051, 24.7], [5.05, 9.298, 20.686], [6.192, 6.672, 16.286], [3.588, 1.84, 15.416], [8.903, 1.912, 17.262], [10.187, 0.684, 19.636], [4.189, 4.661, 17.015], [2.077, 8.537, 16.612], [8.256, 2.743, 15.88], [0.838, 5.145, 14.44], [2.159, 10.15, 15.874], [3.402, 4.354, 14.12], [1.306, 6.922, 10.264], [10.05, 8.426, 14.399], [9.383, 1.758, 13.249], [8.007, 2.64, 12.524], [2.958, 3.176, 19.224], [8.889, 1.36, 14.823], [7.007, 10.122, 16.691], [8.613, 6.069, 17.724], [1.068, 7.576, 15.556], [8.723, 5.148, 11.461]]}, "run_times": ["melt and quench of 2 cells with the learned potential PET-MAD, 64 runs (164 atoms): 2,034 to 4,594 s each on 4 vCPUs (AMD EPYC, Intel Xeon).", "r²SCAN relaxation, 128 runs (164 atoms): 271 to 3,019 s each on 16 vCPUs (AMD EPYC, Intel Xeon).", "HSE06 single point, 4 runs (164 atoms): 438 to 837 s each on 16 vCPUs (AMD EPYC, Intel Xeon)."]}